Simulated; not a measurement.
{"property": "binding of a point defect to a dislocation", "host": "Si", "host_structure": "diamond-cubic", "dislocation": "perfect screw dislocation", "burgers_vector": "1/2⟨110⟩, 3.85 Å long", "line": "⟨110⟩", "form": "glide set, reconstructed with a double period, which in r²SCAN lies 0.08 eV/Å above the lowest form found", "defect": "interstitial Be", "series": ["Interstitials at the perfect screw dislocation (glide set) in Si, by defect", "Interstitial Be at the dislocations of Si, by dislocation", "Interstitial Be at the perfect screw dislocation (glide set) in diamond-cubic elements, by host"], "definition": "The defect's energy in the perfect crystal less that at its best place found at the core, each over the same cell without it, so that a positive value means attraction. The defect is defined by the atoms added and removed, and may take any shape. The main value has the Fermi level at the middle of each method's own gap, and on each side the charge that HSE06 makes stable there, among those found. The cores' own bands keep their filling.", "cell": "A periodic cell of 576 atoms, 15.4 Å long along the line, has two straight dislocations of opposite sign. Each lies 19 Å from the nearest other, and the cell was strained to cancel its mean stress, except along the line. They were begun undissociated, and the cell is too small for widely split partials. One dislocation takes the defect.", "method": "Plane-wave PAW DFT in our DFT code, at 0 K, with no vibrations or spin–orbit coupling. Every run has a cutoff of 330 eV (the middle of its fade, and below the program's default for many elements) and Gaussian smearing of 0.01 eV. r²SCAN relaxed the structures, at its own lattice. The values in HSE06 and a dielectric-dependent r²SCAN hybrid (8.5% exact exchange, which is 1/ε∞ in r²SCAN) are single points on those. Each supercell's energy follows our DFT code's search for lower electronic states, magnetic ones included. The reference is a perfect supercell of 576 atoms with the same length along the line. Forces are under 0.02 eV/Å, at the k-point (¼, ¼, ¼). Charged cells have Kumagai and Oba's correction, with r²SCAN's static permittivity (a mean of 11.7), and the two cells are aligned by the potential at the atoms farthest from the cores. A charge counts only where our own test finds its carriers bound to the defect, and not spread through the cell or along a core. A carrier that only a hybrid's own relaxation would trap is missed.", "search": "At the core the learned potential PET-MAD made 96 relaxations, from unlike hollows and other places and from random leaps. At each charge of the main search another learned potential relaxed 76 starts. In 160 more in all, the interstitial had changed places with a near atom. DFT relaxed 15 structures: the lowest of those, and at other charges its own lowest. The perfect crystal was searched likewise, with 10 in DFT.", "known_errors": "This kind of calculation missed its small check against measurements. In Si, r²SCAN binds neutral O 44% and neutral B 90% more strongly than measured, and neutral Au 53% more weakly, though measurements average over sites. A weaker check of sites, mostly against images of nitride alloys, passed with 9 of 10: in eight cases in GaN, AlN and diamond (four from one experiment) r²SCAN puts the solute on the observed side of the core, as its size alone would, and in GaN it picks the dislocation that gathers more Al, but not the one that gathers more Mg. Binding energies in other hosts, and the charge levels, are unchecked. In 15 repeats, a cell with 1.8 times the atoms changed r²SCAN's binding by 0.025 eV (3%) on average, and by up to 0.08 eV (20%) for a charged dopant in GaAs. In 5, a longer line changed it by 0.016 eV (1%) on average. In 29 random cases, two searches from different seeds, one twice as wide and neither with exchanges of atoms, gave main values within 0.05 eV in 25. For a vacancy and an interstitial in SiC they differed by 0.6 and 0.7 eV (19 and 66%). In 6 cases the energy at some charge differed by over 0.1 eV, so the other charges and the levels are less sure. On 67 bindings in 14 semiconductors, r²SCAN in VASP differed by 0.024 eV (2%) on average, and at most by 0.18 eV (43%), for Cu in InP. That leaves out five in which VASP ended in another spin state, and those in which it gave no value. In 58 tests of r²SCAN, PBEsol and RPBE on small cells, these settings gave forces within 0.5% of those at 600 eV with the default cores.", "doubts": ["Some of these results are doubtful; see the notes after them."], "charge": {"at_the_core": 0, "in_the_perfect_crystal": 1}, "binding_energy_eV": {"r²SCAN": 1.05, "HSE06": 0.98, "dielectric-dependent r²SCAN hybrid": 1.02}, "agreement": "All find attraction. They span 0.07 eV, or 7% of their mean size.", "by_charge": {"+2": {"r²SCAN at the core": "7 Si at 2.17–2.55 Å, 0.0 μB, and metastable, as freeing carriers to a band gains 0.26 eV", "r²SCAN in the perfect crystal": "10 Si at 2.40–2.76 Å, 0.0 μB"}, "+1": {"r²SCAN at the core": "6 Si at 2.21–2.29 Å, 1.0 μB", "r²SCAN in the perfect crystal": "6 Si at 2.29–2.30 Å, 1.0 μB", "binding_eV": {"r²SCAN": 0.85, "HSE06": 0.83}}, "0": {"r²SCAN at the core": "6 Si at 2.17–2.30 Å, 0.0 μB", "r²SCAN in the perfect crystal": "10 Si at 2.39–2.74 Å, 0.0 μB", "binding_eV": {"r²SCAN": 1.21, "HSE06": 1.3}}, "−2": {"r²SCAN at the core": "leaves electrons in a band", "r²SCAN in the perfect crystal": "leaves electrons in a band"}}, "charge_levels": {"about": "Transitions between the charges that count, in eV above the perfect crystal's valence edge, so with no shallow, hydrogen-like ones. HSE06 has only the charges that r²SCAN makes stable in or near its gap, at the core or in the crystal. The core's are given only within the window in which the clean core stays neutral, as judged by the clean array's bands and by opening a bond to trap two carriers.", "r²SCAN": {"crystal's_gap": 0.77, "in_the_perfect_crystal": {"+2/+1": 0.14, "+1/0": 0.55}, "window": [0.21, 0.57], "at_the_core": "none found", "binding_eV_with_the_Fermi_level_at_the_window's_ends": [0.87, 1.21]}, "HSE06": {"crystal's_gap": 1.15, "in_the_perfect_crystal": {"+2/+1": 0.42, "+1/0": 0.89}, "window": [0.22, 0.95], "at_the_core": {"+1/0": 0.42}, "binding_eV_with_the_Fermi_level_at_the_window's_ends": [0.63, 1.3]}}, "by_place": {"about": "r²SCAN's binding at each unlike place that it relaxed, with the charge +2 there and in the perfect crystal. It leaves out 2 where the defect didn't hold that charge or the other dislocation changed, which may be lower.", "columns": ["x from the core's middle (Å)", "y", "the clean site's volume (% over the crystal's)", "nearest atoms", "binding (eV)"], "rows": [[-4.2, -1.5, -0.5, "7 Si at 2.17–2.55 Å", 0.45], [2.1, 0.8, 1.9, "6 Si at 2.15–2.41 Å", 0.39], [2.9, 2.5, 2.1, "5 Si at 2.20–2.73 Å", 0.16]]}, "structures_in_r²SCAN": {"about": "Of the main states. Atoms are given in Å from the guest, with z along the line, and at the core y normal to {111}. The crystal's nearest neighbours are 2.36 Å apart. An interstitial's clean site is the six nearest atoms of the clean cell. A Löwdin charge depends on its basis, and suits only a comparison of the two places.", "clean_core": {"period_ang": 7.7, "in_7.70_ang_of_line": {"rings_of_3_4_5_or_7_atoms": {"5": 4, "7": 8}, "atoms_without_their_four_usual_neighbours": {}}, "shortest_and_longest_bonds_ang": {"Si–Si": [2.29, 2.52]}, "least_and_greatest_bond_angle_deg": [92, 126]}, "at_the_core": {"ang_from_the_core's_middle": 1.8, "clean_site's_Voronoi_volume_percent_over_the_crystal's": 3.8, "electron's_potential_energy_at_the_clean_site_over_the_far_atoms'_eV": -0.14, "nearest_atoms": "6 Si at 2.17–2.30 Å", "host_atoms_that_moved_over_0.3_bonds": 0, "Lowdin_charge_e": 1.5, "moment_added_to_the_cell_muB": 0.0, "atoms": ["Be 0.00 0.00 0.00", "Si -1.75 -0.95 0.86", "Si -0.28 -1.99 -0.83", "Si 1.84 -1.21 0.25", "Si -1.77 1.32 -0.26", "Si 1.69 1.22 0.95", "Si 0.55 2.03 -0.93", "Si 1.72 1.23 -2.95", "Si 0.55 2.05 2.98", "Si -0.22 -2.06 -3.31", "Si -1.85 -0.92 3.34", "Si 3.06 -1.94 -1.65", "Si -2.87 2.21 1.65", "Si 1.90 -1.10 -3.48", "Si 2.90 -1.89 2.24", "Si -1.70 1.41 3.49", "Si -2.78 2.09 -2.23"]}, "in_the_perfect_crystal": {"nearest_atoms": "6 Si at 2.29–2.30 Å", "host_atoms_that_moved_over_0.3_bonds": 0, "Lowdin_charge_e": 1.52, "moment_added_to_the_cell_muB": 1.0, "guest's_Hirshfeld_moment_muB": 0.21, "charge_correction_eV": 0.07, "atoms": ["Be 0.00 0.00 0.00", "Si -1.17 1.97 0.00", "Si -0.04 -1.21 -1.95", "Si -0.04 -1.21 1.95", "Si 1.18 -1.97 0.00", "Si 0.05 1.21 -1.95", "Si 0.05 1.21 1.95", "Si -3.35 -1.18 0.00", "Si 3.36 1.19 0.00", "Si -3.38 1.17 0.00", "Si -2.26 -1.98 -1.93", "Si -2.27 -1.98 1.93", "Si 2.27 1.99 1.93", "Si 2.27 1.99 -1.93", "Si 3.39 -1.17 0.00"]}}, "notes_on_the_results": {"doubts": ["With the guest taken out again, the dislocation relaxed up to 0.46 eV below the clean cell in r²SCAN. In every method such a fall is taken off the binding of each state whose core has changed in that way, which the main one's hasn't. A state that is only about halfway there is unsure by the whole fall, and a level includes any difference between its two charges' falls."]}, "run_times": ["r²SCAN relaxation of the host alone in the dipole's cell, with a search for lower electronic states, in our DFT code (576 atoms): 301 s on 32 vCPUs (AMD EPYC).", "a search of a defect's sites and shapes, with the learned potential PET-MAD, 2 runs (576 atoms): 222 to 393 s each on 16 vCPUs (Intel Xeon).", "r²SCAN relaxation of the defect in the dipole's cell, with a search for lower electronic states, in our DFT code, 15 runs (577 atoms): 27 to 192 s each on one H100.", "relaxations with a learned potential, and not DFT, 14 runs (577 atoms): 4 to 26 s each on one shared H100.", "r²SCAN relaxation of the host after the guest has left, in the dipole's cell, with a search for lower electronic states, in our DFT code, 3 runs (576 atoms): 25 to 33 s each on one H100.", "HSE06 single point of the defect in the dipole's cell, with a search for lower electronic states, in our DFT code, 3 runs (577 atoms): 47 to 51 s each on one H100.", "HSE06 single point of the host alone in the dipole's cell, with a search for lower electronic states, in our DFT code (576 atoms): 44 s on one H200.", "r²SCAN relaxation of carriers that the clean core traps, in the dipole's cell, with a search for lower electronic states, in our DFT code, 2 runs (576 atoms): 362 to 719 s each on 32 vCPUs (AMD EPYC).", "dielectric-dependent r²SCAN hybrid single point of the defect in the dipole's cell, with a search for lower electronic states, in our DFT code (577 atoms): 61 s on one H100.", "dielectric-dependent r²SCAN hybrid single point of the host alone in the dipole's cell, with a search for lower electronic states, in our DFT code (576 atoms): 59 s on one H200.", "r²SCAN relaxation of the host alone in the perfect supercell, with a search for lower electronic states, in our DFT code (576 atoms): 321 s on 32 vCPUs (AMD EPYC).", "r²SCAN relaxation of the defect in the perfect supercell, with a search for lower electronic states, in our DFT code, 10 runs (577 atoms): 25 to 111 s each on one H100.", "HSE06 single point of the defect in the perfect supercell, with a search for lower electronic states, in our DFT code, 3 runs (577 atoms): 46 to 51 s each on one H100.", "HSE06 single point of the host alone in the perfect supercell, with a search for lower electronic states, in our DFT code (576 atoms): 47 s on one H100.", "dielectric-dependent r²SCAN hybrid single point of the defect in the perfect supercell, with a search for lower electronic states, in our DFT code (577 atoms): 67 s on one H100.", "dielectric-dependent r²SCAN hybrid single point of the host alone in the perfect supercell, with a search for lower electronic states, in our DFT code (576 atoms): 56 s on one H200."]}